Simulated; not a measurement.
{"formula": "Ti3O5", "space_group": "P1", "property": "altermagnetism and spin splitting", "method": {"name": "r²SCAN+U (U = 1.4 eV on Ti)", "program": "dft", "known_error": "Its classing of a given order agreed with a second analysis for all 137 antiferromagnets in our tests, so it is as sure as the calculated order and structure."}, "notes": ["These values belong to the calculated collinear order, which may well not be the real one, and another order would have others.", "The remaining notes are on the crystal's structure and ground state.", "r²SCAN+U can choose the wrong magnetic order, or give one to a crystal that really has none.", "A U can give moments to a compound with one d electron that really has none, as it does the metal SrVO₃, and VO₂, whose ions really pair.", "With a U, an order of the d orbitals can distort a crystal far more than it really does."], "structure": {"cell": {"a": 3.82, "b": 5.309, "c": 9.997, "alpha": 90.74, "beta": 90.08, "gamma": 110.86}, "sites": [["Ti", "1a", 0, 0, 0], ["Ti", "1a", 0.0022, 0.006, 0.3739], ["Ti", "1a", 0.2737, 0.5471, 0.8732], ["Ti", "1a", 0.2776, 0.5465, 0.4974], ["Ti", "1a", 0.3276, 0.659, 0.1865], ["Ti", "1a", 0.9414, 0.8871, 0.6855], ["O", "1a", 0.0745, 0.1655, 0.5519], ["O", "1a", 0.0943, 0.1901, 0.8189], ["O", "1a", 0.1799, 0.3534, 0.3154], ["O", "1a", 0.1875, 0.3722, 0.0502], ["O", "1a", 0.3646, 0.733, 0.6936], ["O", "1a", 0.4377, 0.8744, 0.0079], ["O", "1a", 0.4532, 0.9068, 0.3669], ["O", "1a", 0.825, 0.6502, 0.5013], ["O", "1a", 0.8248, 0.6502, 0.865], ["O", "1a", 0.9045, 0.8129, 0.1926]], "relaxed_in": "r²SCAN+U (U = 1.4 eV on Ti)", "starting_structure": "a calculated one from the Materials Project"}, "values": {"is_altermagnet": false, "largest_spin_moment_within_a_sphere_μB": 0.65}, "ground_state": {"method": "r²SCAN+U", "program": "dft", "energy_above_hull_meV_per_atom": 0, "magnetic_order": "antiferromagnetic"}, "notes_on_the_results": {"notes": ["In the calculated order, spins are parallel out to 3.14 Å, and opposed in all of the Ti1–Ti5 pairs at 3.16 Å and in none of the Ti4–Ti5 pairs at 3.17 Å. An element's sites are numbered as they come in the structure. The real crystal's pattern can be another.", "It isn't an altermagnet, since a translation takes one spin's atoms to the other's, which makes the two spins' bands the same at every k-point. None of the orders that were searched is one.", "The remaining notes are on the crystal's structure and ground state.", "The crystal's structure is within 0.1 Å of space group Cm.", "The crystal's relaxation began in space group C2/m with 16 atoms in the primitive cell, and didn't keep that symmetry."]}}